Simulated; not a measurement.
{"formula": "Ca4IrO6", "space_group": "R-3c", "property": "surface energy and work function", "of": {"face": "(1 0 -1 1)", "terminations": ["Ca, with 2 O at 0.32 Å beneath it as cut", "O, with 2 Ca at 0.31 Å beneath it as cut"]}, "method": {"name": "r²SCAN on a slab", "program": "dft", "known_error": "In our r²SCAN tests on four faces of Fe and Ni, work functions were 0.25 to 1.0 eV too low, and Fe's mean surface energy matched measurement; other magnets' are untested."}, "notes": ["The slab was started in the crystal's magnetic order, and no other was tried at the face.", "The surface stress is rough: in our test on one face of a metal, it went from 0.8 to 1.9 N/m with the mesh and the thickness.", "The moments are sizes, for each element's outermost atoms, however deep those lie. Each is within a sphere whose radius is about 0.4 of its atom's shortest bond, so a change in that bond at the face changes the value by that alone.", "The cut breaks 28.3 Ca–O (2.33 to 2.78 Å) and 2.4 Ir–O (2.05 Å) bonds per nm², for the two new faces together.", "The slab's two sides differ, so its energy and stress are their means, and any pair of numbers is in the order of the terminations.", "The slab is bare and stoichiometric. A learned potential (PET-OMat) chose its cut and starting positions, from which r²SCAN relaxed it, with its middle held. A reconstruction may have been missed, and no other thickness was tried.", "The values leave out spin–orbit coupling.", "The remaining notes are on the crystal's structure and ground state.", "The ground state's two gaps alone don't show whether spin–orbit coupling has inverted the bands.", "Without a U, r²SCAN can turn an insulating oxide or halide with moments into a metal.", "The magnetic orders were compared without spin–orbit coupling, which is strong on Ir, and can change which is lowest.", "r²SCAN can give a metal moments that are too large, or that the real one lacks, and can choose the wrong order."], "caution": "The crystal's structure or ground state is in some doubt; see the notes after the results.", "structure": {"cell": {"a": 9.328, "c": 11.144}, "sites": [["Ca", "6a", 0, 0, 0.25], ["Ca", "18e", 0.3615, 0, 0.25], ["Ir", "6b", 0, 0, 0], ["O", "36f", 0.0321, 0.1918, 0.3959]], "relaxed_in": "r²SCAN", "starting_structure": "a measured one from the Crystallography Open Database", "slab": {"atoms": 44, "thickness_A": 13.2, "surface_cell": {"a": 6.51, "b": 6.51, "gamma": 90.3}}}, "values": {"mean_surface_energy_J_per_m2": 1.27, "work_function_eV": [3.31, 2.67], "mean_tensile_surface_stress_averaged_over_directions_N_per_m": 0.4, "outer_atoms_move_out_from_slab_middle_A": [{"Ca": -0.31}, {"O": -0.16}], "moment_within_spheres_of_topmost_atoms_μB": [{"Ir": 0.43}, {"Ir": 0.43}], "their_moment_within_spheres_in_the_crystal_μB": [{"Ir": 0.46}, {"Ir": 0.46}]}, "ground_state": {"method": "r²SCAN", "program": "dft", "energy_above_hull_meV_per_atom": 30, "magnetic_order": "ferromagnetic", "kind_of_order_is_decided_in_this_method": false}, "notes_on_the_results": {"notes": ["The remaining notes are on the crystal's structure and ground state.", "The magnetic order is undecided, since the lowest states are too close to rank with confidence.", "A distortion to a lower symmetry strains the crystal by up to 1.0% and shifts atoms by up to 0.03 Å, which is averaged out in the structure that is given."]}, "run_times": {"this_property": ["The learned potential PET-OMat, first guess at the structure, which DFT may not use (22 atoms): 10 s on 4 vCPUs (Intel Xeon).", "The learned potential PET-OMat, screening and relaxations of candidate slabs, 4 runs: from 74 s (at most 96 atoms, 1 face) to 5.6 min (at most 96 atoms, 10 faces) on 16 vCPUs, summing to 12 min.", "r²SCAN relaxation in a fixed cell, 3 runs (spin-polarised, cell with vacuum): from 22 min (44 atoms, 36 k-points, 7 steps) to 93 min (66 atoms, 24 k-points, 21 steps) on 16 vCPUs (AMD EPYC), summing to 2.3 h.", "r²SCAN single point, 6 runs (spin-polarised): from 1.9 min (22 atoms, 810 k-points) to 27 min (66 atoms, 54 k-points, cell with vacuum) on 16 vCPUs (AMD EPYC), summing to 67 min.", "r²SCAN single point with band energies (66 atoms, 54 k-points, bands at 17 k-points, spin-polarised, cell with vacuum): 19 min on 16 vCPUs (AMD EPYC).", "Together these used 64 vCPU-hours.", "These runs were for 3 cuts of its faces together."]}}